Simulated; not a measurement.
{"formula": "C8H12ClNO2", "space_group": "Cc", "property": "spin–orbit splittings at the band edges", "method": {"name": "r²SCAN with spin–orbit coupling", "program": "dft", "known_error": "In our tests on 11 semiconductors with no atom heavier than tellurium, r²SCAN's split-off energies were typically 5% under the measured ones (in Carrier and Wei, arXiv:cond-mat/0403409), while its gaps are usually too narrow, and its spin splittings have had only one test against measurement (Sakano et al., arXiv:1205.3005)."}, "notes": ["The bands, and so the gap, were made self-consistent with spin–orbit coupling, with no atom moved.", "Coordinates of k are in the reciprocal axes of the conventional cell.", "The remaining notes are on the crystal's structure and ground state.", "In a crystal of molecules, the gap in r²SCAN+rVV10 was typically 35 to 45% narrower than by G₀W₀ in our tests."], "structure": {"cell": {"a": 7.502, "b": 17.66, "c": 6.873, "beta": 92.97}, "sites": [["C", "4a", 0, 0.0106, 0], ["C", "4a", 0.0171, 0.0674, 0.5111], ["C", "4a", 0.1475, 0.0551, 0.0512], ["C", "4a", 0.1765, 0.102, 0.5727], ["C", "4a", 0.3091, 0.0218, 0.1151], ["C", "4a", 0.3223, 0.0571, 0.6253], ["C", "4a", 0.4527, 0.1528, 0.159], ["C", "4a", 0.4658, 0.0685, 0.1771], ["H", "4a", 0.0799, 0.3207, 0.7012], ["H", "4a", 0.1341, 0.1161, 0.0441], ["H", "4a", 0.1547, 0.3065, 0.2798], ["H", "4a", 0.187, 0.1632, 0.5814], ["H", "4a", 0.2624, 0.415, 0.8865], ["H", "4a", 0.3265, 0.3181, 0.413], ["H", "4a", 0.3156, 0.3642, 0.097], ["H", "4a", 0.3493, 0.1743, 0.2511], ["H", "4a", 0.3738, 0.4638, 0.4521], ["H", "4a", 0.3975, 0.3397, 0.8762], ["H", "4a", 0.4476, 0.0827, 0.6763], ["H", "4a", 0.4133, 0.1691, 0.0093], ["O", "4a", 0.1022, 0.4625, 0.7452], ["O", "4a", 0.2514, 0.3427, 0.3107], ["N", "4a", 0.3633, 0.3853, 0.9642], ["Cl", "4a", 0.453, 0.2626, 0.6617]], "relaxed_in": "r²SCAN+rVV10", "starting_structure": "a measured one from the Crystallography Open Database"}, "values": {"r²SCAN_gap_without_the_coupling_eV": 3.35, "r²SCAN_gap_with_the_coupling_eV": 3.35, "valence_top_at": "zone-boundary point k = (0.5, 0.5, 0)", "conduction_bottom_at": "zone-boundary point k = (0.5, 0.5, 0)", "valence_spin_splitting_meV": 0, "valence_spin_splitting_coefficient_α_eV_Å": "under 0.05", "conduction_spin_splitting_meV": 0, "conduction_spin_splitting_coefficient_α_eV_Å": "under 0.05"}, "ground_state": {"method": "r²SCAN+rVV10", "program": "dft", "energy_above_hull_meV_per_atom": 142, "magnetic_order": "none"}, "notes_on_the_results": {"notes": ["Without the coupling, neither edge is a threefold level that lies clear of the other bands, so no split-off energy is given.", "Spins at the valence edge: the band's two branches lie within 1 meV of each other. Near the zone-boundary point k = (0.5, 0.5, 0) they have no splitting that is linear in k, or one with a coefficient under 0.05 eV Å. The fit gives about 0.005, which is too small to be resolved here.", "Spins at the conduction edge: the band's two branches lie within 1 meV of each other. Near the zone-boundary point k = (0.5, 0.5, 0) they have no splitting that is linear in k, or one with a coefficient under 0.05 eV Å.", "The remaining notes are on the crystal's structure and ground state.", "Its volume ends 7% smaller than in the measured structure from which it began. The calculation leaves out thermal and zero-point expansion."]}, "run_times": {"this_property": ["r²SCAN single point, 2 runs (48 atoms): 6 s (24 k-points) and 38 s (90 k-points) on 16 vCPUs.", "r²SCAN single point with band energies, 3 runs (48 atoms, 24 k-points): from 18 s (bands at 34 k-points) to 44 s (bands at 68 k-points) on 16 vCPUs, summing to 85 s.", "r²SCAN+SOC single point with band energies (48 atoms, 24 k-points, with a search for the band edges over many further k-points): 2.7 min on 16 vCPUs (Intel Xeon).", "Together these used 78 vCPU-minutes."]}}